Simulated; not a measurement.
{"formula": "Ba2Mg3Zn4", "space_group": "Cmce", "property": "plasma frequency and Fermi velocity", "method": {"name": "r²SCAN", "program": "The DFT code and BoltzTraP2 26.3.1", "known_error": "In our tests on 28 metals, its plasma frequencies missed the measured ones by 13% in the median and were mostly too high, most of all in the magnets Fe and FeSn, at 1.7 and 2.6 times the measured."}, "notes": ["BoltzTraP2 interpolated the bands from 4023 irreducible k-points. The sums over the Fermi surface are at 300 K, without spin–orbit coupling. The plasma frequency is Drude's, unscreened. All electrons are taken to have one mean free path λ, which isn't calculated. Correlations that make electrons heavier are left out."], "caution": "The crystal's structure or ground state is in some doubt; see the notes after the results.", "structure": {"cell": {"a": 6.584, "b": 17.854, "c": 7.887}, "sites": [["Ba", "8f", 0, 0.1038, 0.4002], ["Mg", "4a", 0, 0, 0], ["Mg", "8e", 0.25, 0.2695, 0.25], ["Zn", "8e", 0.25, 0.4296, 0.25], ["Zn", "8f", 0, 0.1569, -0.0232]], "relaxed_in": "r²SCAN", "starting_structure": "a calculated one from the Alexandria database"}, "values": {"plasma_frequency_eV": 2.69, "rms_fermi_velocity_1e5_m_per_s": 3.52, "resistivity_times_mean_free_path_1e-16_ohm_m2": 26.1, "lowest_plasma_frequency_eV": 2.56, "highest_plasma_frequency_eV": 2.93, "resistivity_times_mean_free_path_along_best_axis_1e-16_ohm_m2": 23.6, "resistivity_times_mean_free_path_along_worst_axis_1e-16_ohm_m2": 28.6}, "ground_state": {"method": "r²SCAN", "program": "dft", "energy_above_hull_meV_per_atom": 99, "magnetic_order": "none"}, "notes_on_the_results": {"notes": ["The plasma frequency is 2.93 eV along a, 2.57 along b and 2.56 along c, with a root mean square of 2.69. On their own k-mesh, these sums have 0.58 states per eV and atom at the Fermi level.", "The resistivity times λ is 23.6 × 10⁻¹⁶ Ω m² along a, 26.5 along c and 28.6 along b, with a harmonic mean of 26.1.", "The remaining notes are on the crystal's structure and ground state.", "The crystal's relaxation moved far from the starting structure."]}, "run_times": {"this_property": ["r²SCAN single point with band energies, 13 runs (18 atoms, 120 k-points): from 14 s (bands at 98 k-points) to 4.0 min (bands at 1,341 k-points) on 16 vCPUs, summing to 18 min.", "BoltzTraP2, band interpolation and Boltzmann transport, 5 runs (18 atoms, 10 bands): from 3 s (37 irreducible k-points) to 14 s (1,458 irreducible k-points) on 4 vCPUs (AMD EPYC), summing to 29 s.", "BoltzTraP2, band interpolation and Boltzmann transport (18 atoms, 10 bands, 4,023 irreducible k-points): 63 s on 32 vCPUs (Intel Xeon).", "Together these used 5.3 vCPU-hours."]}}